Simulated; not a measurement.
{"step": "Al(C2H5)2Cl* → Al(C2H5)Cl* + C2H5*", "face": "NiAl(110)", "about": "Part of a network of reactions for the thermal atomic layer deposition of NiAl on itself. The slab was cut from the crystal at rev-vdW-DF2's lattice (a = 2.881 Å), and is 6.2 Å thick, with its lowest 50% of atoms held and Al and Ni outermost. In rev-vdW-DF2 it had the lowest surface energy of 8 endings of 5 low-index faces that aren't polar, each in its smallest cell, at chemical potentials midway between those of the film's equilibria with its two neighbouring solids. In rev-vdW-DF2's tests of this slab with Cl, CO and an adatom, a finer k-mesh than the energies' moved an energy of adsorption by up to 0.02 eV (1.2%), a wider cell (where the site was the same) by 0.01 eV (1.1%), and more held layers by 0.04 eV (2.9%), where the percentages are of those energies' mean size.", "method": "Plane-wave PAW DFT in our DFT code. rev-vdW-DF2 made the structures and vibrations, from starts that learned potentials proposed, and r²SCAN+rVV10, optB88-vdW and RPBE are single points on those structures. optB88-vdW is close kin to rev-vdW-DF2, so their agreement shows little, and RPBE has no dispersion, so it binds large fragments too weakly. A star marks what is adsorbed. Each fragment is alone in its cell on a clean face, where a film that grows is crowded and rough. Energies are electronic, with no zero-point energy unless they say so. The slab is Al32Ni32, with its lowest 32 atoms held, in a cell of 0.94 nm² by 25 Å, with a dipole correction. Its k-mesh is 2×2 shifted for structures and 3×3 for energies, which are extrapolated from a Gaussian smearing of 0.2 eV. Each energy had a search for lower electronic states. rev-vdW-DF2's also tested for a magnet, and the other methods have spin only where it found one. Wavenumbers are with the slab held still, so by the reduced mass the stretch of a bond to one of its atoms is too low, by up to about half where that atom is much the lighter. Reactants and products are each at their lowest found, and apart, from runs that aren't among those timed here. Free molecules and solids were relaxed in rev-vdW-DF2 too, in cells and meshes of their own, and each method has one cutoff for them and the slab. Atoms count as bonded within 1.22 times the sum of their covalent radii plus 0.1 Å, and hollows of different stacking aren't told apart.", "search": "The learned potential PET-MAD began 18 scans and 40 guesses with the bonds half made, and refined the lowest, which it also tried at 24 other places. Another learned potential climbed from 32 copies of the lowest tops. DFT tried 5 of the lowest paths, and a lower one may exist. Moves between sites and conformers are taken to be faster than the step. One calculator jumped between all these structures, which is the likely cause of any warning on its trajectory's energy.", "known_errors": ["Against 15 barriers of small molecules on Ru, Rh, Ir and NiAl, derived from measurements (three are those of functionals that match molecular beams, one of them RPBE), the mean absolute error was 0.41 eV (46% of the mean size) in rev-vdW-DF2, 0.50 (55%) in r²SCAN+rVV10, 0.35 (39%) in optB88-vdW and 0.16 (18%) in RPBE. On average rev-vdW-DF2 put the 7 from the gas 0.56 eV (77%) too low, the 5 splittings on the surface 0.29 eV (31%) too low and the 3 recombinations 0.28 eV (22%) too high. In rev-vdW-DF2, 29 differences between them of over 0.2 eV (0.87 on average) were 58% off, and 86% had the right sign. So rev-vdW-DF2 missed our pass mark (0.2 eV and 25%, with differences under 50% off and 85% right in sign). RPBE met it. Trends between faces are barely tested. No measured case had a halogen, a precursor or a large ligand, or was on Mo or a silicide.", "In all 26 whole reactions that were checked against tabulated enthalpies (of metal halides, carbonyls and RuO₄), all four methods put the way from the gaseous precursor to the film too far uphill, by a mean 1.6 to 1.9 eV a molecule (47% to 57% of the mean size). Their spread doesn't show this error, and how it's shared among the steps is unknown.", "A random 162 steps were searched again on PET-MAD alone, about three times as hard and from another seed. In rev-vdW-DF2 its top was over 0.1 eV lower (about 14% of a typical barrier) in 24, and that much higher in 11. Only 10 of the lower ones were converged saddles that lead to the products, and those were at most 0.5 eV lower.", "As a test of the program alone, VASP made r²SCAN+rVV10 single points on the same structures for 1099 steps of smaller fragments without spin. Its barriers differed from our DFT code's by a mean 0.004 eV (0.6% of their mean size), and by at most 0.03."], "outcome": "The top is a saddle that was converged on DFT's forces, with a negative curvature along its mode. DFT relaxations from its two sides gave the structures before and after it. Those could stop at 0.05 eV/Å, so either may be a shelf and no true minimum.", "top_above_the_reactants_eV": {"rev-vdW-DF2": 0.25, "r²SCAN+rVV10": 0.24, "optB88-vdW": 0.26, "RPBE": 0.39, "range": "0.15 eV, 53% of their mean size (0.02 eV without RPBE)"}, "top_above_the_free_molecule_eV": {"rev-vdW-DF2": -1.09, "r²SCAN+rVV10": -1.22, "optB88-vdW": -1.15, "RPBE": 0.15, "range": "1.37 eV, 152% of their mean size (0.13 eV without RPBE)", "signs": "differ, but only by RPBE's"}, "reaction_energy_eV": {"rev-vdW-DF2": 0.06, "r²SCAN+rVV10": 0.03, "optB88-vdW": 0.09, "RPBE": 0.05, "range": "0.06 eV, of values near zero (0.06 eV without RPBE)", "signs": "too near zero to tell"}, "rates": {"about": "By transition-state theory, at kT/h over the highest in free energy of the top and the two sides, with no tunnelling, diffusion or count of equivalent paths. Where two fragments meet, a constant is per site, and is to be multiplied by both coverages. The adsorbate's atoms vibrate harmonically on a rigid slab, with imaginary modes and those under 50 cm⁻¹ raised to that, which understates the entropy of what is loosely bound.", "°C": [200, 300, 400], "forward": {"rev-vdW-DF2_zero_point_change_to_the_top_eV": -0.01, "rev-vdW-DF2_prefactor_over_the_top_at_300_°C_per_s": "1.2e+12", "log10_rate_constant_per_s": {"rev-vdW-DF2": [9.5, 9.9, 10.3], "r²SCAN+rVV10": [9.6, 10.0, 10.3], "optB88-vdW": [9.3, 9.8, 10.2], "RPBE": [8.0, 8.7, 9.2], "range": [1.6, 1.3, 1.1], "range_without_RPBE": [0.3, 0.2, 0.1]}}, "backward": {"rev-vdW-DF2_zero_point_change_to_the_top_eV": 0.0, "rev-vdW-DF2_prefactor_over_the_top_at_300_°C_per_s": "7.3e+11", "log10_rate_constant_per_s": {"rev-vdW-DF2": [9.9, 10.2, 10.5], "r²SCAN+rVV10": [9.7, 10.1, 10.3], "optB88-vdW": [10.1, 10.4, 10.6], "RPBE": [8.3, 8.9, 9.4], "range": [1.8, 1.5, 1.2], "range_without_RPBE": [0.4, 0.3, 0.3]}}, "from_the_gas": {"about": "Of an ideal gas that is trapped at every collision, and then either leaves or takes this step, on 15 sites a nm².", "collisions_per_site_and_s_at_10_Pa": [7400.0, 6700.0, 6200.0], "log10_chance_per_collision": {"rev-vdW-DF2": [0.0, 0.0, 0.0], "r²SCAN+rVV10": [0.0, 0.0, 0.0], "optB88-vdW": [0.0, 0.0, 0.0], "RPBE": [-7.4, -7.0, -6.6], "range": [7.4, 7.0, 6.6], "range_without_RPBE": [0.0, 0.0, 0.0]}}}, "in_rev-vdW-DF2": {"apart": {"Al(C2H5)2Cl*": "Al to 2 Al and 1 Ni; Cl to 1 Al", "Al(C2H5)Cl*": "Al to 2 Al and 2 Ni; Cl to 1 Al", "C2H5*": "C to 1 Al"}, "along_the_path": {"before": {"eV_against_the_top_on_the_structures_mesh": -0.24, "parting_Al1–C2_Å": 2.0, "bonded": "Al to 2 Al and 1 Ni; Cl to 1 Al"}, "top": {"eV_against_the_top_on_the_structures_mesh": 0.0, "parting_Al1–C2_Å": 2.86, "bonded": "Al to 2 Al and 1 Ni; C to 1 Al; Cl to 1 Al"}, "after": {"eV_against_the_top_on_the_structures_mesh": -0.19, "parting_Al1–C2_Å": 4.22, "bonded": "Al to 2 Al and 2 Ni; C to 1 Al; Cl to 1 Al"}}, "at_the_top": {"bonds_to_the_slab_Å": {"Al1–Ni(s)": [2.29], "Al1–Al(s)": [2.99, 3.05], "C2–Al(s)": [2.08], "Cl16–Al(s)": [2.58]}, "own_bonds_Å": {"C2–C5": 1.53, "Al1–C9": 1.97, "C9–C12": 1.53, "Al1–Cl16": 2.27}, "bader_charge_e": -0.24, "bader_charges_e": {"Al1": 2.0, "C2": -0.63, "C5": 0.02, "C9": -0.66, "C12": 0.02, "Cl16": -0.85}, "work_function_eV": {"clean": 4.89, "with_it": 4.54}, "d_band_centre_of_the_bonded_atoms_when_clean_eV": -1.53, "largest_move_of_a_slab_atom_Å": 0.37, "wavenumbers_cm-1": "82i 43 61 68 75 87 95 122 126 154 193 218 227 234 264 359 386 519 578 597 857 896 927 929 980 993 1138 1158 1175 1209 1355 1361 1386 1397 1419 1436 1438 1450 2888 2899 2909 2912 2924 2947 2951 2967 2969 2971", "structure_Å": "Al1 0.00 0.00 2.08; C2 2.80 0.46 2.43; H3 3.75 -0.10 2.54; H4 2.11 -0.16 3.04; C5 2.92 1.85 3.06; H6 2.04 2.48 2.85; H7 3.05 1.80 4.15; H8 3.79 2.40 2.66; C9 -0.59 0.92 3.72; H10 -1.36 0.26 4.15; H11 0.25 0.90 4.43; C12 -1.14 2.34 3.55; H13 -2.02 2.37 2.89; H14 -0.39 3.03 3.13; H15 -1.46 2.77 4.52; Cl16 0.45 -2.16 2.62; Al(s) 0.85 -2.04 0.07; Al(s) 2.50 0.37 0.37; Ni(s) -0.02 0.35 -0.18"}}, "notes": ["No barrier was sought between the gas and its adsorbed state."], "run_times": ["a search for a fragment's poses with the learned potential PET-MAD (80 atoms): 486 s on 16 vCPUs (AMD EPYC).", "a search for a step's saddles with the learned potential PET-MAD (80 atoms): 554 s on 16 vCPUs (AMD EPYC).", "rev-vdW-DF2 search for a saddle and its ends in our DFT code, with the learned potential PET-MAD choosing the steps, 2 runs (80 atoms): 284 to 566 s each on 16 vCPUs (AMD EPYC).", "rev-vdW-DF2 relaxation of a slab in our DFT code (64 atoms): 23 s on 16 vCPUs (AMD EPYC).", "rev-vdW-DF2 single point on a slab in our DFT code, with a search for lower electronic states, 3 runs (64 to 80 atoms): 12 to 246 s each on 16 vCPUs (AMD EPYC).", "r²SCAN+rVV10 single point on a slab in our DFT code, with a search for lower electronic states, 2 runs (64 to 80 atoms): 68 to 113 s each on 16 vCPUs (AMD EPYC).", "optB88-vdW single point on a slab in our DFT code, with a search for lower electronic states, 2 runs (64 to 80 atoms): 25 to 40 s each on 16 vCPUs (AMD EPYC).", "RPBE single point on a slab in our DFT code, with a search for lower electronic states, 2 runs (64 to 80 atoms): 17 to 31 s each on 16 vCPUs (AMD EPYC, Intel Xeon).", "searches for saddles and their ends with a learned potential, and not DFT (80 atoms): 8 s on one shared H100.", "rev-vdW-DF2 force constants of an adsorbate by finite differences in our DFT code, 3 runs (80 atoms): 294 to 356 s each on 16 vCPUs (AMD EPYC)."]}